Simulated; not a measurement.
{"formula": "NiFe2I6Br2", "space_group": "P-3", "property": "effective masses", "method": {"name": "r²SCAN+U+rVV10 without spin–orbit coupling or phonons, as the bare bands' conductivity masses, averaged over each edge's carriers at 300 K", "program": "The DFT code and BoltzTraP2 26.3.1"}, "notes": ["A carrier's mass is the harmonic mean over directions.", "The distance to the next band is the least at one k-point, among the states within 0.1 eV of the edge.", "A density-of-states mass is that of one band with both spins which would hold as many carriers.", "Spin–orbit coupling on its heavy atoms can change the masses markedly.", "Spin–orbit coupling splits a degenerate valence top, and can make the holes' density-of-states mass lighter.", "The moments are held in their order, which a real crystal may have lost at 300 K. Another order, even of nearly the same energy, can halve or double a heavy mass.", "Values are capped at 50 mₑ. A heavier mass is only rough, and the interpolation's noise can make it far too light.", "These masses can depend strongly on the U, and with the same U two codes differed by a quarter in one of our tests. Real carriers in such a crystal may hop as small polarons, which are left out.", "The remaining notes are on the crystal's structure and ground state.", "In our tests on five chlorides and bromides, the gap in r²SCAN with a U was up to 1.5 eV too narrow.", "With spin–orbit coupling a gap in r²SCAN+U+rVV10 is usually too narrow, so it needn't be nearer the real one than the gap without.", "r²SCAN+U+rVV10 can choose the wrong magnetic order, or give one to a crystal that really has none."], "caution": "Some of these results are doubtful; see the notes after them.", "values": {"electron_mass_mₑ": 4.5, "electron_masses_by_direction_mₑ": {"in the ab plane": 4.0, "along c": 6.0}, "electron_density_of_states_mass_mₑ": 4.5, "effective_density_of_conduction_states_at_300_K_per_cm3": 2.4e+20, "conduction_bottom_at": "M", "distance_to_the_next_conduction_band_of_its_spin_eV": 0.02, "distance_to_the_conduction_bottom_of_the_other_spin_eV": 0.48, "hole_mass_mₑ": 1.4, "hole_masses_by_direction_mₑ": {"in the ab plane": 0.91, "along c": "over 50"}, "hole_density_of_states_mass_mₑ": 2.1, "effective_density_of_valence_states_at_300_K_per_cm3": 7.7e+19, "valence_top_at": "Γ", "distance_to_the_next_valence_band_of_its_spin_eV": 0.0, "distance_to_the_valence_top_of_the_other_spin_eV": 0.24}, "structure": {"cell": {"a": 7.03, "c": 9.559}, "sites": [["Ni", "1a", 0, 0, 0], ["Fe", "2d", "1/3", "2/3", 0.2554], ["I", "6g", -0.0113, 0.3114, 0.1713], ["Br", "2d", "1/3", "2/3", 0.4948]], "relaxed_in": "r²SCAN+U+rVV10 (U = 2.4 eV on Ni and 2.5 eV on Fe)", "starting_structure": "a calculated one from the Alexandria database"}, "ground_state": {"method": "r²SCAN+U+rVV10", "program": "dft", "energy_above_hull_meV_per_atom": 151, "magnetic_order": "ferrimagnetic", "kind_of_order_is_decided_in_this_method": false}, "notes_on_the_results": {"notes": ["Holes, whose edge lies at Γ: 0.91 mₑ in the ab plane and 120 along c, with a harmonic mean of 1.35. Their density-of-states mass, that of one band with both spins which would hold as many carriers as all their valleys do, is 2.11 mₑ. Two bands of one spin meet at the edge, to within 5 meV. The other spin's edge lies about 0.24 eV lower.", "The remaining notes are on the crystal's structure and ground state.", "The magnetic order is undecided, since the lowest states are too close to rank with confidence."], "on_the_method": {"known_error": "We have no test on magnets or on bands as narrow as its electrons', whose masses depend strongly on the functional and the U, and whose real carriers often hop as small polarons."}}, "run_times": {"this_property": ["r²SCAN+U+rVV10 single point with band energies, 7 runs (11 atoms, 108 k-points, spin-polarised): from 13 s (bands at 1 k-point) to 83 s (bands at 320 k-points) on 16 vCPUs (Intel Xeon), summing to 6.1 min.", "BoltzTraP2, band interpolation and Boltzmann transport (11 atoms, 16 bands, 612 irreducible k-points): 22 s on 4 vCPUs (AMD EPYC).", "Together these used 99 vCPU-minutes."]}}